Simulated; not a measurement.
{"formula": "CsV2O4(IO3)3", "space_group": "Ima2", "property": "orbital make-up of the electronic states", "method": {"name": "r²SCAN, with Löwdin's projections of the states", "program": "our DFT code", "known_error": "In our tests on 61 crystals, our DFT code and VASP agreed within 0.05 eV on a centre and 1 point on a share nine times in ten, but another choice of orbitals often changes a share by 10 to 60% of itself, and typically moves a centre by 0.1 eV, or by 0.3 for an early metal's d and 0.7 for a metal's p."}, "notes": ["Our DFT code projects the states on free atoms' orbitals, made orthogonal by Löwdin's method, and our own script averages over energy, so counts and shares are approximate.", "A shell's centre is the mean energy of the middle 80% of its filled states, over all its element's atoms, and its marks are the means around their 10% and 90% points. Its count includes its share of the bonds, so a formally empty shell has one too.", "What a shell has below the lowest energy that is counted, as in the 2s bands of N, O and F, is left out, so its count can be short.", "Energies are from the valence-band top, and states are counted down to −12 eV, or −17 for Cs 5p. A shell may have gaps between its marks, so its centre is a mean and needn't be a level. Weight in a distant band can pull a mark far out, and the centre too.", "The shares of the highest filled and the lowest empty state are means over any states that are degenerate with them. Those within 0.3 eV can differ, since a flatter band nearby can outweigh that state.", "The rest of the states lies in shells that aren't named, such as most elements' outer s, or in no orbital, as between the atoms. Most metals' empty p shells aren't projected on, so their neighbours' counts and shares take in part of that weight.", "The empty d shell of Cs isn't projected on, so the other atoms' shares take in part of that weight.", "These states are calculated without spin–orbit coupling, which would split Cs 5p and I 5p.", "The remaining notes are on the crystal's structure and ground state.", "The gap in r²SCAN is typically 20 to 30% too narrow, by our tests."], "values": {"filled_shells": {"Cs 5p": {"electrons_per_atom": 6.0, "centre_eV": -5.94, "lower_mark_eV": -6.3, "upper_mark_eV": -4.8}, "V 3d": {"electrons_per_atom": 2.9, "centre_eV": -3.63, "lower_mark_eV": -5.6, "upper_mark_eV": -1.8}, "I 5p": {"electrons_per_atom": 2.2, "centre_eV": -5.25, "lower_mark_eV": -7.1, "upper_mark_eV": -2.0}, "O 2p": {"electrons_per_atom": 4.8, "centre_eV": -2.59, "lower_mark_eV": -5.8, "upper_mark_eV": -0.8}}, "shares_within_0.3_eV_of_the_valence_band_top_percent": {"O 2p": 77, "I 5p": 7, "V 3d": 2, "the rest": 13}, "shares_within_0.3_eV_of_the_conduction_band_bottom_percent": {"V 3d": 78, "O 2p": 17, "I 5p": 3, "the rest": 2}, "shares_of_the_highest_filled_state_percent": {"O 2p": 78, "I 5p": 7, "V 3d": 2, "the rest": 13}, "shares_of_the_lowest_empty_state_percent": {"V 3d": 73, "O 2p": 16, "I 5p": 8, "the rest": 3}}, "structure": {"cell": {"a": 13.883, "b": 10.477, "c": 8.155}, "sites": [["Cs", "4b", 0.25, 0.1087, 0.0002], ["V", "8c", 0.129, 0.0169, 0.492], ["I", "4b", 0.25, 0.7312, 0.2198], ["I", "8c", 0.0075, 0.2446, 0.2661], ["O", "4a", 0, 0, 0.5299], ["O", "4b", 0.25, 0.5134, 0.9119], ["O", "4b", 0.25, 0.6718, 0.4256], ["O", "8c", 0.0198, 0.1662, 0.9524], ["O", "8c", 0.0979, 0.6454, 0.8082], ["O", "8c", 0.1041, 0.123, 0.3005], ["O", "8c", 0.1517, 0.1276, 0.6227], ["O", "8c", 0.1491, 0.6286, 0.1467]], "relaxed_in": "r²SCAN", "starting_structure": "a measured one from the Crystallography Open Database"}, "ground_state": {"method": "r²SCAN", "program": "our DFT code", "energy_above_hull_meV_per_atom": 0, "magnetic_order": "none"}, "notes_on_the_results": {"notes": ["The highest energy at which Cs 5p holds most of the states is −5.89 eV, with no empty range between that and the next filled states."]}, "run_times": {"this_property": ["Our DFT code, r²SCAN single point with density of states (38 atoms, 4×4×4 k-mesh, 9×9×9 k-mesh for the density of states): 4.3 min on 16 vCPUs (AMD EPYC)."]}}